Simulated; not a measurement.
{"formula": "LiAlSi2O6·H2O", "space_group": "P1", "property": "large polarons", "method": {"name": "r²SCAN, by Fröhlich's model and Feynman's solution of it, from the band masses, the Born charges and the vibrations at Γ", "program": "dft", "known_error": "In our tests on six simple semiconductors and halides, the electrons' coupling lay within 20% of the value that follows from measurements in five (listed by Devreese, arXiv:cond-mat/0004497) and was half of it in CuCl (whose measured phonon we took from memory), and holes, edges of d or f bands and compounds of Pb, Bi or Po weren't tested."}, "notes": ["Masses are in electron masses, at the polar phonons' energy from each band edge, and α is the Fröhlich coupling. The model leaves out short-range forces, which can trap a carrier whatever its α.", "Here k is in the reciprocal vectors of the cell that is given.", "The remaining notes are on the crystal's structure and ground state.", "The gap in r²SCAN is typically 20 to 30% too narrow, by our tests."], "caution": "The crystal's structure or ground state is in some doubt; see the notes after the results.", "structure": {"cell": {"a": 4.932, "b": 7.627, "c": 8.593, "alpha": 114.5, "beta": 90.02, "gamma": 90.13}, "sites": [["Li", "1a", 0, 0, 0], ["Li", "1a", 0.4977, 0.7185, 0.386], ["Al", "1a", 0.0086, 0.9348, 0.3195], ["Al", "1a", 0.496, 0.9648, 0.7994], ["H", "1a", 0.2962, 0.3791, 0.217], ["H", "1a", 0.4366, 0.3867, 0.379], ["H", "1a", 0.7936, 0.3356, 0.1704], ["H", "1a", 0.9391, 0.33, 0.0103], ["Si", "1a", 0.4286, 0.3851, 0.8073], ["Si", "1a", 0.5089, 0.8082, 0.0793], ["Si", "1a", 0.9305, 0.3687, 0.5957], ["Si", "1a", 0.9962, 0.7742, 0.5921], ["O", "1a", 0.0319, 0.1793, 0.4408], ["O", "1a", 0.1127, 0.4141, 0.7668], ["O", "1a", 0.3173, 0.8252, 0.6113], ["O", "1a", 0.3307, 0.8384, 0.2468], ["O", "1a", 0.3727, 0.9137, 0.9687], ["O", "1a", 0.457, 0.43, 0.2885], ["O", "1a", 0.4536, 0.2076, 0.858], ["O", "1a", 0.5337, 0.5772, 0.9658], ["O", "1a", 0.612, 0.3544, 0.64], ["O", "1a", 0.8112, 0.8936, 0.1378], ["O", "1a", 0.8403, 0.9011, 0.7698], ["O", "1a", 0.869, 0.8131, 0.4351], ["O", "1a", 0.9568, 0.2873, 0.1012], ["O", "1a", 0.9549, 0.5461, 0.54]], "relaxed_in": "r²SCAN", "starting_structure": "a measured one from the Crystallography Open Database"}, "values": {"electron_frohlich_coupling": 2.25, "electron_polaron_binding_meV": 187, "electron_polaron_mass_m_e": 0.83, "hole_frohlich_coupling": 6.75, "hole_polaron_binding_meV": null, "hole_polaron_mass_m_e": null, "mean_longitudinal_polar_phonon_meV": 81}, "ground_state": {"method": "r²SCAN", "program": "dft", "energy_above_hull_meV_per_atom": 2, "magnetic_order": "none"}, "notes_on_the_results": {"notes": ["ε∞ is 2.31 and ε₀ is 4.81, and 1/ε∞ − 1/ε₀, as a mean over directions, is 0.226. The longitudinal polar modes that screen most lie between 37 and 147 meV. One mean stands for them only roughly.", "Electrons, at Γ: the conductivity mass is 0.53, and α uses ⟨√m⟩² = 0.52. Summed over the polar modes, α is 2.25, and with a mean phonon of 81 meV the length √(ħ/2mω) is 9.5 Å. The polaron is bound by 187 meV, and its mass is 0.83.", "Holes, at the zone-boundary point k = (0, 0.5, −0.5): the conductivity mass is 5.2, and α uses ⟨√m⟩² = 4.7. Summed over the polar modes, α is 6.75, and with a mean phonon of 80 meV the length √(ħ/2mω) is 3.2 Å. The polaron is bound by 620 meV, and its mass is 100. With the band's anisotropy, the coupling adds to the polaron's mass, to first order, as α = 8.43 would in a round band. By direction and band, the masses run from about 2.1 to 30 or more, so one mass stands for them only roughly. The polaron's binding and mass count as no value, since so strongly coupled a carrier may well trap itself and hop, which a large polaron's model doesn't describe. Many carriers would lie further from the edge than the band was followed, so the conductivity mass and the polaron's mass are rough. At Γ the valence bands are within 0.03 eV of this edge, which a parabola with that conductivity mass wouldn't be, so the holes' values are rough.", "Each band within 0.12 eV of an edge is calculated out to 0.4 Å⁻¹ from it, and interpolated smoothly between the calculated directions. The conductivity mass is from the carriers' mean squared speed in those bands, by Boltzmann's weights. Their kT is set to two fifths of the phonons' energy, so that a parabolic band's current would be carried at that energy.", "For the coupling and the range of masses, a band is taken as a parabola in each direction, which understates α and the polaron's mass where it flattens further out. Where it doesn't reach the phonons' energy, the parabola is fitted where it comes nearest to that, and is rough. In the coupling, a split-off band counts by its Boltzmann factor at 300 K, or is left out if it's over 0.04 eV away and flat in some direction. A polaron's mass is the conductivity mass times the factor that Feynman's whole solution gives for the ellipsoid that best fits its band.", "The remaining notes are on the crystal's structure and ground state.", "Learned potentials relaxed some other structures of this formula and put them higher, and DFT didn't calculate them, so one may still be lower."]}, "run_times": {"this_property": ["r²SCAN DFPT Γ-point phonons, permittivity and Born charges with their ground state (26 atoms, 36 k-points, further k-points of its own for the field's response): 85 s on 16 vCPUs (AMD EPYC).", "r²SCAN single point with band energies, 2 runs (26 atoms, 36 k-points, bands at 189 k-points): 21 to 26 s each on 16 vCPUs (AMD EPYC).", "Together these used 35 vCPU-minutes."]}}